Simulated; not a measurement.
{"formula": "Li2GaAlSe4", "space_group": "I-4", "property": "lattice thermal conductivity", "of": {"temperature_K": 600}, "method": {"name": "the phonons' Boltzmann equation with three-phonon, four-phonon and isotope scattering, and wave-like tunnelling between branches, on forces from r²SCAN", "program": "The DFT code, phono3py 4.13 and FourPhonon 1.3, with our own scripts for the force constants", "known_error": "In our test of r²SCAN near 300 K on 44 crystals that are bonded in three dimensions, it lay typically 13% above single crystals' measured values and 50% above polycrystals', and one in ten was off by a factor of 2."}, "notes": ["Ga and Al are ordered here on sites with like surroundings, over which a real sample may mix them at random. The conductivity is the ordered model's. Scattering by disorder is left out, so the disordered alloy's may be several times lower, above all where it mixes unlike masses.", "The conductivity is a mean over directions, for the perfect lattice as it is at 0 K, whether or not that survives to this temperature.", "The force constants were fitted to the forces in 178 randomly displaced supercells, with Born charges found by perturbation theory with r²SCAN.", "The strongest bonds set the cubic forces' share, which says little of a loosely held atom.", "The carriers' medians are weighted by the heat that each mode carries, and that of the free path needn't be the product of the other two. These medians follow whichever modes still carry the heat, so more scattering can raise them.", "Branches are counted from the lowest at each wavevector.", "The phonons' mesh has 1,210 wavevectors, and a listed mode's share of the heat is that of all its equivalent wavevectors together. The modes nearest Γ also stand for the longer waves that the mesh misses, so their shares, and those of the lowest frequencies, depend on the mesh. The four-phonon rates are sampled at random, so the lifetime and share of a mode that is scattered mostly that way can be far off.", "Tunnelling between branches is in the conductivity, and is left out of the shares of the heat and of the medians.", "Wavevectors q are in the reciprocal axes of the conventional cell.", "The remaining notes are on the crystal's structure and ground state.", "The gap in r²SCAN is typically 20 to 30% too narrow, by our tests."], "structure": {"cell": {"a": 5.876, "c": 10.784}, "sites": [["Li", "2a", 0, 0, 0], ["Li", "2c", 0, 0.5, 0.25], ["Ga", "2b", 0, 0, 0.5], ["Al", "2d", 0, 0.5, 0.75], ["Se", "8g", 0.2289, 0.2508, 0.6262]], "relaxed_in": "r²SCAN", "starting_structure": "a calculated one from the Open Quantum Materials Database"}, "values": {"conductivity_W_per_m_K": 4.4, "conductivity_by_axis_W_per_m_K": {"a": 3.9, "b": 3.9, "c": 5.5}, "isotopically_pure_conductivity_W_per_m_K": 4.5, "conductivity_in_100_nm_grains_W_per_m_K": 2.7, "conductivity_by_axis_within_one_100_nm_grain_W_per_m_K": {"a": 2.5, "b": 2.5, "c": 3.3}, "frequency_below_which_heat_is_carried_in_100_nm_grains_cm-1": {"50%": 50, "90%": 106}, "percent_of_heat_by_the_lowest_three_branches_in_100_nm_grains": 74, "lattice_thermal_diffusivity_mm2_per_s": 2.6, "isochoric_heat_capacity_MJ_per_m3_K": 1.73, "heat_carriers": {"median_free_path_nm": 56, "median_speed_km_per_s": 2.2, "median_lifetime_ps": 23, "percent_of_heat_capacity_that_carries_half_the_heat": 1.0}, "frequency_below_which_heat_is_carried_cm-1": {"50%": 40, "90%": 97}, "percent_of_heat_by_frequency_cm-1": {"0 to 20": 13, "20 to 40": 36, "40 to 60": 30, "60 to 80": 6, "80 to 100": 6, "100 to 120": 5, "over 120": 3}, "percent_of_heat_by_branch": {"1": 31, "2": 33, "3": 19, "4": 2, "5": 2, "6": 3, "7 to 24": 10}, "modes_that_carry_the_most_heat": [{"branch": 2, "at": "q = (1/11, 0, 0)", "equivalent_wavevectors": 4, "frequency_cm-1": 14, "speed_km_per_s": 2.7, "lifetime_ps": 160, "percent_of_heat": 3.4}, {"branch": 3, "at": "q = (1/11, 0, 1/5)", "equivalent_wavevectors": 8, "frequency_cm-1": 35, "speed_km_per_s": 4.2, "lifetime_ps": 33, "percent_of_heat": 3.3}, {"branch": 2, "at": "q = (1/11, 0, 1/5)", "equivalent_wavevectors": 8, "frequency_cm-1": 22, "speed_km_per_s": 2.6, "lifetime_ps": 63, "percent_of_heat": 2.5}, {"branch": 3, "at": "q = (1/11, 0, 0)", "equivalent_wavevectors": 4, "frequency_cm-1": 20, "speed_km_per_s": 3.8, "lifetime_ps": 52, "percent_of_heat": 2.2}, {"branch": 1, "at": "q = (1/11, 0, 0)", "equivalent_wavevectors": 4, "frequency_cm-1": 10, "speed_km_per_s": 2.0, "lifetime_ps": 180, "percent_of_heat": 2.2}, {"branch": 2, "at": "q = (0, 0, 1/5)", "equivalent_wavevectors": 2, "frequency_cm-1": 17, "speed_km_per_s": 2.7, "lifetime_ps": 150, "percent_of_heat": 1.9}, {"branch": 1, "at": "q = (0, 0, 1/5)", "equivalent_wavevectors": 2, "frequency_cm-1": 17, "speed_km_per_s": 2.7, "lifetime_ps": 150, "percent_of_heat": 1.9}, {"branch": 2, "at": "q = (1/11, 1/11, 1/5)", "equivalent_wavevectors": 8, "frequency_cm-1": 22, "speed_km_per_s": 2.3, "lifetime_ps": 72, "percent_of_heat": 1.9}], "heat_capacity_weighted_anharmonic_linewidth_percent_of_frequency": 3.3, "that_linewidth_without_four_phonon_scattering_percent": 1.0, "cubic_forces_at_classical_thermal_displacements_percent_of_harmonic": 28, "four_phonon_percent_of_heat_carrying_phonons_scattering": 22, "tunnelling_percent_of_conductivity": 3}, "ground_state": {"method": "r²SCAN", "program": "dft", "energy_above_hull_meV_per_atom": 1, "magnetic_order": "none"}, "notes_on_the_results": {"notes": ["The conductivity would be 30% higher without four-phonon scattering, and unchanged in the relaxation-time approximation.", "Our own correction for the longest sound waves, which phono3py's mesh samples poorly, gives 11% of the conductivity.", "The grains' walls are taken to scatter every phonon. The conductivity in grains includes 0.14 W/(m K) of tunnelling, which was calculated again with the walls' scattering added to the modes' widths. The values by axis within one grain include tunnelling.", "Tunnelling isn't calculated again for the mean values without four-phonon scattering and with one isotope of each element, but is held at 0.13 W/(m K).", "By the fitted force constants, the lowest optical mode at Γ is 79 cm⁻¹, with 88% of its kinetic energy on Se; and the lowest mode of the waves that double the cell, at q = (1/2, 0, 1/2), is 47 cm⁻¹, with 72% of its kinetic energy on Se and 20% on Ga. A mode can be low because its atoms are heavy, so these shares needn't show which atom is held most loosely.", "A separate calculation of its harmonic spectrum, by frozen waves, found no imaginary mode at its own wavevectors."]}, "run_times": {"this_property": ["Drawing of randomly displaced supercells: 1 s on 4 vCPUs (AMD EPYC).", "r²SCAN single point, 96 runs: from 7 s (40 atoms, 2×2×2 k-mesh) to 28 s (40 atoms, 12 k-points) on 16 vCPUs, summing to 21 min.", "r²SCAN single point, 86 runs: from 14 s (24 atoms, 9 k-points) to 47 s (32 atoms, 9 k-points) on 4 vCPUs (Intel Xeon), summing to 36 min.", "r²SCAN DFPT permittivity and Born charges with their ground state (8 atoms, 4×4×4 k-mesh, further k-points of its own for the field's response): 15 s on 16 vCPUs (Intel Xeon).", "phono3py and FourPhonon, phonon Boltzmann transport with three-phonon scattering and randomly sampled four-phonon processes, after a fit of force constants to given forces (8 atoms, 1,210 three-phonon q-points): 3.0 min on 16 vCPUs (AMD EPYC).", "Together these used 8.8 vCPU-hours."]}}